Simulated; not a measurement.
{"formula": "HoIr2Si2", "space_group": "I4/mmm", "property": "surface energy and work function", "of": {"face": "(0 0 1)", "terminations": ["Ho, with Si at 1.20 Å beneath it as cut", "Si, with 2 Ir at 1.27 Å beneath it as cut"]}, "method": {"name": "r²SCAN on a slab", "program": "our DFT code", "known_error": "In our r²SCAN tests, work functions were 0.2 eV too low on average and up to 0.7 (37 faces of 16 crystals), and five elements' mean surface energies within 21% of measurement; compounds' are untested."}, "notes": ["The surface stress is rough: in our test on one face of a metal, it went from 0.8 to 1.9 N/m with the mesh and the thickness.", "The cut breaks 24.4 Ho–Ir (3.20 Å), 24.4 Ho–Si (3.11 Å) and 6.1 Si–Si (2.40 Å) bonds per nm², for the two new faces together.", "The slab's two sides differ, so its energy and stress are their means, and any pair of numbers is in the order of the terminations.", "The slab is bare and stoichiometric. A learned potential (PET-OMat) chose its cut and starting positions, from which r²SCAN relaxed it, with its middle held. A reconstruction may have been missed, and no other thickness was tried.", "The values leave out spin–orbit coupling.", "The remaining notes are on the crystal's structure and ground state.", "Ho is calculated as trivalent, with its 4f electrons held in the core, so their moment and levels are left out. Its PAW file is pslibrary's, regenerated with an added f projector that was set by agreement with VASP.", "The ground state's values with spin–orbit coupling are our DFT code's without it, plus the changes that VASP finds in r²SCAN, since our DFT code can't add it with our PAW files that hold 4f electrons in the core."], "caution": "The crystal's structure or ground state is in some doubt; see the notes after the results.", "structure": {"cell": {"a": 4.053, "c": 9.884}, "sites": [["Ho", "2a", 0, 0, 0], ["Ir", "4d", 0, 0.5, 0.25], ["Si", "4e", 0, 0, 0.3785]], "relaxed_in": "r²SCAN", "starting_structure": "a calculated one from the Materials Project", "slab": {"atoms": 15, "thickness_A": 14.8, "surface_cell": {"a": 4.05, "b": 4.05, "gamma": 90.0}}}, "values": {"mean_surface_energy_J_per_m2": 1.72, "work_function_eV": [2.78, 4.67], "mean_tensile_surface_stress_averaged_over_directions_N_per_m": 0.1, "outer_atoms_move_out_from_slab_middle_A": [{"Ho": -0.3}, {"Si": -0.13}]}, "ground_state": {"method": "r²SCAN", "program": "our DFT code", "energy_above_hull_meV_per_atom": 0, "magnetic_order_without_4f_moments": "none"}, "notes_on_the_results": {"notes": ["Another cut of this face gives 1.77 J/m².", "The remaining notes are on the crystal's structure and ground state.", "Learned potentials relaxed some other structures of this formula and put them higher, and DFT didn't calculate them, so one may still be lower."]}, "run_times": {"this_property": ["The learned potential PET-OMat, first guess at the structure, which DFT may not use (5 atoms): 8 s on 4 vCPUs (Intel Xeon).", "The learned potential PET-OMat, screening and relaxations of candidate slabs, 3 runs (at most 112 atoms): from 37 s (1 face) to 2.0 min (13 faces) on 16 vCPUs (AMD EPYC), summing to 3.4 min.", "Our DFT code, r²SCAN relaxation in a fixed cell, 5 runs (cell with vacuum): from 16 s (15 atoms, 81 k-points, 5 steps) to 69 s (40 atoms, 36 k-points, 6 steps) on 16 vCPUs (AMD EPYC), summing to 3.3 min.", "Our DFT code, r²SCAN single point, 4 runs: from 13 s (5 atoms, 14×14×14 k-mesh) to 59 s (5 atoms, 2,548 k-points) on 4 vCPUs (AMD EPYC), summing to 2.7 min.", "Our DFT code, r²SCAN single point, 6 runs: from 23 s (10 atoms, 1,372 k-points) to 75 s (30 atoms, 98 k-points, cell with vacuum) on 16 vCPUs (AMD EPYC), summing to 4.5 min.", "Together these used 3.2 vCPU-hours.", "These runs were for 5 cuts of its faces together."]}}